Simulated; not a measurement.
{"formula": "BaInBi4", "space_group": "F-43m", "property": "optical response and colour of a metal", "method": {"name": "r²SCAN+rVV10", "program": "dft", "known_error": "In our tests on 21 metals, its reflectance near 633 nm missed the measured one by 4 percentage points in the median, but by 19 to 28 in copper, TiN and AuAl₂, and in an earlier test by 38 in VN."}, "notes": ["The spectrum is that of independent particles, without local fields or spin–orbit coupling. The free electrons' damping isn't calculated, but taken as 0.1 eV. The transitions between bands are smeared by 0.1 eV, and their lifetimes, which would smooth peaks and dips, are left out.", "A reflectance is a flat surface's at normal incidence, and the colour is that of its mirror reflection in daylight. They and ε are means over polarisations. The film is free-standing and has that mean ε, and the sunlight is AM1.5G. The sphere is far smaller than the wavelength, and a value for a range is a mean over photon energy. The dip is the lowest clear local minimum from 390 to 750 nm, and its place is only rough.", "The lowest plasmon is taken as the first energy at which ε₁ rises through zero with an ε₂ under 2, or under 5 if that zero is sharp. The strongest peak of energy loss can lie far higher. Over 8 eV ε₁ often grazes zero, so the plasmon can be many eV wide, and another zero could have counted. Its energy hasn't been tested against measurement."], "structure": {"cell": {"a": 9.39}, "sites": [["Ba", "4a", 0, 0, 0], ["In", "4c", 0.25, 0.25, 0.25], ["Bi", "16e", 0.6237, 0.6237, 0.6237]], "relaxed_in": "r²SCAN+rVV10", "starting_structure": "a calculated one from the Alexandria database"}, "values": {"unscreened_plasma_energy_of_free_electrons_eV": 5.23, "lowest_plasmon_eV": 11.06, "interband_onset_eV": null, "reflectance_percent": {"450 nm": 59, "550 nm": 65, "633 nm": 61, "650 nm": 63}, "permittivity_at_633_nm": {"ε1": -7.3, "ε2": 17}, "dip_in_reflectance": {"wavelength_nm": 620, "reflectance_percent": 60}, "interband_ε2": {"0.5 eV": 158, "0.75 eV": 68, "1 eV": 37, "1.25 eV": 24, "1.5 eV": 22, "2 eV": 18, "3 eV": 12, "5 eV": 4.4}, "plasmonic_quality_−ε1/ε2_at_633_nm": 0.43, "colour_CIELAB": {"L*": 84, "a*": -4, "b*": 4, "C*": 5}, "sunlight_absorbed_by_an_opaque_piece_percent": 29, "daylight_through_a_10_nm_film_percent": 23, "absorption_of_a_small_sphere_in_water_um2_per_um3": {"400 to 700 nm": 17, "700 to 1350 nm": 4.0}, "mean_interband_ε2_from_800_to_2500_nm": 54}, "ground_state": {"method": "r²SCAN+rVV10", "program": "dft", "energy_above_hull_meV_per_atom": 125, "magnetic_order": "none"}, "notes_on_the_results": {"notes": ["With the transitions between bands, the lowest plasmon lies at 11.06 eV, where the mean ε₁ rises through zero and ε₂, with the free electrons' part, is 0.54.", "Up to 8 eV, the mean ε₂ of the transitions between bands has a local peak of 160 at 0.5 eV. It is already over 1 at 0.3 eV, the lowest energy that is looked at, so no onset is given. A clear window, in which it stays under 1 just above the plasmon, is looked for only where the plasmon lies under 5 eV.", "The absorption of a small sphere of it in water has no strong, clear peak between 0.5 and 5 eV, but rises to 110 μm² per μm³ by 5 eV. The sphere's plasmon needs ε₁ near −3.5 and a small ε₂."]}, "run_times": {"this_property": ["r²SCAN+rVV10 single point with independent-particle optics (6 atoms, 7×7×7 k-mesh, 104 bands, k·p interpolation between the k-points): 50 s on 4 vCPUs (AMD EPYC)."]}}